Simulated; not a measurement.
{"formula": "Cs2SnCl6", "space_group": "Fm-3m", "property": "phonon spectrum", "method": {"name": "harmonic phonons by finite displacements in r²SCAN+rVV10", "program": "The DFT code for the forces and phonopy 4.13 for the interpolation, with our own scripts for the force constants and sums", "known_error": "In our tests of r²SCAN on insulators without moments, the highest optical frequency at Γ, without any longitudinal shift, was typically 1.3% from the measured one (91 crystals) and the entropy at 298 K 1.2% (62), with nine in ten within about 6 and 4%, but one soft polar mode was 30% too low."}, "notes": ["The force constants are from frozen waves at 6 distinct wavevectors, on a superlattice that is at least 20 Å across.", "The LO–TO splitting is from Born charges and ε∞ found by perturbation theory with r²SCAN.", "The optical frequencies at Γ are without the shift of the longitudinal modes.", "The sums over the modes are given whether or not the crystal survives to each temperature, and leave out anharmonicity and thermal expansion.", "An instability between the calculated wavevectors could be missed, as could a weak one to a uniform strain.", "The Debye temperature is that of a Debye spectrum with the same mean frequency, and can lie far from the usual one, which rests on the sound waves.", "The dispersion's lines are in the reciprocal axes of the conventional cell, and run from Γ up to the wave that doubles the primitive cell. A point with * is interpolated, which is least sure for the lowest branches, and can make a real mode imaginary. At ζ = 0 the longitudinal modes have their shift for that direction.", "The values leave out spin–orbit coupling.", "The remaining notes are on the crystal's structure and ground state.", "The gap of a halide in r²SCAN+rVV10 is typically 25 to 35% too narrow, by our tests."], "values": {"has_imaginary_modes": false, "highest_frequency_cm-1": 323, "optical_frequencies_at_gamma_cm-1": [55, 55, 55, 69, 69, 69, 71, 71, 71, 122, 122, 122, 166, 166, 166, 168, 168, 168, 233, 233, 300, 300, 300, 302], "highest_longitudinal_frequency_at_gamma_cm-1": 322, "frequencies_at_zone_boundary_cm-1": {"L": [30, 30, 49, 49, 58, 66, 66, 69, 69, 76, 82, 82, 119, 127, 127, 162, 162, 166, 166, 169, 179, 243, 243, 294, 294, 300, 323], "X": [43, 43, 47, 47, 54, 65, 69, 69, 69, 71, 88, 88, 124, 124, 125, 163, 163, 165, 165, 172, 173, 233, 261, 299, 301, 301, 306]}, "dispersion_cm-1": {"(ζ, 0, 0)": {"ζ = 0": [0, 0, 0, 55, 55, 55, 69, 69, 69, 71, 71, 80, 122, 122, 122, 166, 166, 168, 168, 168, 182, 233, 233, 301, 301, 302, 322], "ζ = 1/2": [26, 26, 39, 54, 54, 55, 68, 68, 70, 78, 80, 80, 123, 123, 124, 166, 166, 166, 166, 170, 177, 233, 246, 300, 301, 301, 315], "ζ = 1": [43, 43, 47, 47, 54, 65, 69, 69, 69, 71, 88, 88, 124, 124, 125, 163, 163, 165, 165, 172, 173, 233, 261, 299, 301, 301, 306]}, "(ζ, ζ, 0)": {"ζ = 0": [0, 0, 0, 55, 55, 55, 69, 69, 69, 71, 71, 80, 122, 122, 122, 166, 166, 168, 168, 168, 182, 233, 233, 301, 301, 302, 322], "ζ = 1/2": [28, 38, 50, 50, 52, 59, 67, 69, 74, 78, 82, 82, 122, 124, 127, 162, 165, 166, 166, 170, 177, 242, 243, 294, 300, 302, 317], "ζ = 1": [43, 43, 47, 47, 54, 65, 69, 69, 69, 71, 88, 88, 124, 124, 125, 163, 163, 165, 165, 172, 173, 233, 261, 299, 301, 301, 306]}, "(ζ, ζ, ζ)": {"ζ = 0": [0, 0, 0, 55, 55, 55, 69, 69, 69, 71, 71, 80, 122, 122, 122, 166, 166, 168, 168, 168, 182, 233, 233, 301, 301, 302, 322], "ζ = 1/4*": [20, 20, 38, 53, 53, 57, 68, 68, 73, 78, 78, 78, 121, 125, 125, 164, 164, 167, 167, 168, 180, 238, 238, 298, 298, 301, 323], "ζ = 1/2": [30, 30, 49, 49, 58, 66, 66, 69, 69, 76, 82, 82, 119, 127, 127, 162, 162, 166, 166, 169, 179, 243, 243, 294, 294, 300, 323]}}, "density_of_states": {"bin_width_cm-1": 20, "percent_of_modes": [1, 6, 14, 18, 6, 0, 11, 0, 22, 0, 0, 3, 4, 0, 7, 7, 1]}, "mean_frequency_cm-1": 141, "mean_frequency_by_element_cm-1": {"Cs": 57, "Sn": 158, "Cl": 166}, "debye_temperature_of_the_mean_frequency_K": 270, "widest_gap_cm-1": 51, "branch_groups": [{"branches": 12, "range_cm-1": [0, 88], "kinetic_energy_percent": {"Cs": 49, "Cl": 39, "Sn": 11}}, {"branches": 3, "range_cm-1": [119, 127], "kinetic_energy_percent": {"Cl": 99}}, {"branches": 6, "range_cm-1": [162, 182], "kinetic_energy_percent": {"Cl": 87, "Sn": 12}}, {"branches": 2, "range_cm-1": [233, 261], "kinetic_energy_percent": {"Cl": 100}}, {"branches": 4, "range_cm-1": [294, 323], "kinetic_energy_percent": {"Cl": 77, "Sn": 22}}], "zero_point_energy_meV_per_atom": 26.2, "vibrational_free_energy_meV_per_atom": {"50 K": 25, "100 K": 18, "200 K": -8, "298 K": -45, "600 K": -201, "1000 K": -469}, "vibrational_entropy_J_per_K_mol_atoms": {"50 K": 7.5, "100 K": 17.4, "200 K": 31.5, "298 K": 40.7, "600 K": 57.6, "1000 K": 70.3}, "isochoric_heat_capacity_J_per_K_mol_atoms": {"50 K": 10.8, "100 K": 17.6, "200 K": 22.4, "298 K": 23.7, "600 K": 24.6, "1000 K": 24.8}, "isochoric_specific_heat_at_298_K_J_per_g_K": 0.357, "mean_on_site_force_constant_N_per_m": {"Cs": 28, "Sn": 254, "Cl": 72}, "rms_displacement_along_one_axis_at_298_K_Å": {"Cs": 0.157, "Sn": 0.13, "Cl": 0.156}, "rms_displacement_along_one_axis_at_0_K_Å": {"Cs": 0.05, "Sn": 0.042, "Cl": 0.063}}, "measured": ["Measured: highest zone-centre phonon 308 cm⁻¹ (vacancy-ordered double perovskite, powder, Raman spectroscopy)."], "structure": {"cell": {"a": 10.284}, "sites": [["Cs", "8c", 0.25, 0.25, 0.25], ["Sn", "4a", 0, 0, 0], ["Cl", "24e", 0.2384, 0, 0]], "relaxed_in": "r²SCAN+rVV10", "starting_structure": "a measured one from the Crystallography Open Database"}, "ground_state": {"method": "r²SCAN+rVV10", "program": "dft", "energy_above_hull_meV_per_atom": 0, "magnetic_order": "none"}, "notes_on_the_results": {"notes": ["The zone's boundary is listed only where a wave doubles the cell. The softest mode there has 43% of its kinetic energy on Cs, 33% on Cl and 24% on Sn, and moves the atoms mostly across the wavevector. Sn moves furthest."]}, "run_times": {"this_property": ["r²SCAN+rVV10 single point, 5 runs (9 atoms, 4×4×4 k-mesh): 8 to 22 s each on 4 vCPUs (AMD EPYC), summing to 85 s.", "r²SCAN+rVV10 single point, 18 runs: from 11 s (18 atoms, 32 k-points) to 38 s (36 atoms, 16 k-points) on 16 vCPUs (AMD EPYC), summing to 6.0 min.", "r²SCAN DFPT permittivity and Born charges with their ground state (9 atoms, 4×4×4 k-mesh, further k-points of its own for the field's response): 20 s on 4 vCPUs (AMD EPYC).", "phonopy, phonon spectrum and thermal properties from given force constants (9 atoms): 2 s on 4 vCPUs (Intel Xeon).", "phonopy, phonon density of states from given force constants (9 atoms): 2 s on 4 vCPUs (Intel Xeon).", "phonopy, phonon dispersion from given force constants (9 atoms): 1 s on 4 vCPUs (Intel Xeon).", "Together these used 1.7 vCPU-hours."]}}